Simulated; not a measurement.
{"formula": "TiMnFeGe", "space_group": "F-43m", "property": "orbital make-up of the electronic states", "method": {"name": "r²SCAN, with Löwdin's projections of the states", "program": "our DFT code", "known_error": "In our tests on 61 crystals, our DFT code and VASP agreed within 0.05 eV on a centre and 1 point on a share nine times in ten, but another choice of orbitals often changes a share by 10 to 60% of itself, and typically moves a centre by 0.1 eV, or by 0.3 for an early metal's d and 0.7 for a metal's p."}, "notes": ["Our DFT code projects the states on free atoms' orbitals, made orthogonal by Löwdin's method, and our own script averages over energy, so counts and shares are approximate.", "A shell's centre is the mean energy of the middle 80% of its filled states, over all its element's atoms, and its marks are the means around their 10% and 90% points. Its count includes its share of the bonds, so a formally empty shell has one too.", "Energies are from the Fermi level, and states are counted down to −12 eV, or −17 for Ti 3d, Ge 4s and Ge 4p. A shell may have gaps between its marks, so its centre is a mean and needn't be a level. Weight in a distant band can pull a mark far out, and the centre too.", "Densities of states are of both spins, and are converged to about 5%, except beside narrow peaks and in dips. Those at the Fermi level are averaged over about 0.1 eV, so beside a steep edge they take in its tail.", "The rest of the states lies in shells that aren't named, such as most elements' outer s, or in no orbital, as between the atoms. Most metals' empty p shells aren't projected on, so their neighbours' counts and shares take in part of that weight.", "The remaining notes are on the crystal's structure and ground state.", "r²SCAN puts the magnetic metals Cr, Fe and Co too low in energy beside many of their compounds, so one that has been made can seem unstable, most of all where that element is among its competing phases.", "r²SCAN can give a metal moments that are too large, or that the real one lacks, and can choose the wrong order."], "values": {"filled_shells": {"Ti 3d": {"electrons_per_atom": 3.1, "centre_eV": -2.13, "lower_mark_eV": -5.0, "upper_mark_eV": -0.8}, "Mn 3d": {"electrons_per_atom": 5.7, "centre_eV": -3.02, "lower_mark_eV": -4.7, "upper_mark_eV": -1.1}, "Fe 3d": {"electrons_per_atom": 6.8, "centre_eV": -2.68, "lower_mark_eV": -4.4, "upper_mark_eV": -0.8}, "Ge 4s": {"electrons_per_atom": 1.4, "centre_eV": -10.06, "lower_mark_eV": -11.0, "upper_mark_eV": -6.2}, "Ge 4p": {"electrons_per_atom": 3.5, "centre_eV": -4.22, "lower_mark_eV": -6.2, "upper_mark_eV": -1.3}}, "states_at_the_fermi_level_per_eV_per_atom": 0.47, "mean_states_per_eV_per_atom_in_ranges_from_the_fermi_level": {"−1.5 to 0 eV": 0.77, "−0.3 to 0 eV": 0.29, "0 to 0.3 eV": 0.62, "0 to 1.5 eV": 0.65}, "shares_at_the_fermi_level_percent": {"Fe 3d": 30, "Mn 3d": 26, "Ti 3d": 23, "Ge 4p": 7, "Ge 4s": 1, "the rest": 12}, "states_at_the_fermi_level_per_eV_per_atom_of_its_element": {"Ti 3d": 0.44, "Mn 3d": 0.5, "Fe 3d": 0.57, "Ge 4s": 0.025, "Ge 4p": 0.14}}, "structure": {"cell": {"a": 6.023}, "sites": [["Ti", "4a", 0, 0, 0], ["Mn", "4c", 0.25, 0.25, 0.25], ["Fe", "4d", 0.75, 0.75, 0.75], ["Ge", "4b", 0.5, 0.5, 0.5]], "relaxed_in": "r²SCAN", "starting_structure": "a calculated one from the Open Quantum Materials Database"}, "ground_state": {"method": "r²SCAN", "program": "our DFT code", "energy_above_hull_meV_per_atom": 184, "magnetic_order": "ferrimagnetic"}, "notes_on_the_results": {"notes": ["Within 1.5 eV of the Fermi level the density of states, per eV and atom and averaged over about 0.1 eV, is highest (1.54) at −1.40 eV. It stays above half of that from −1.68 to −0.73 eV, which reaches beyond those 1.5 eV. Within 1.5 eV of the Fermi level it is lowest (0.25) at −0.20 eV."]}, "run_times": {"this_property": ["Our DFT code, r²SCAN single point with density of states (4 atoms, 10×10×10 k-mesh, 19×19×19 k-mesh for the density of states, spin-polarised): 44 s on 4 vCPUs (AMD EPYC)."]}}